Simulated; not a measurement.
{"formula": "Na3LaAc2Te6", "space_group": "C2/m", "property": "effective masses", "method": {"name": "r²SCAN+rVV10 without spin–orbit coupling or phonons, as the bare bands' conductivity masses, averaged over each edge's carriers at 300 K", "program": "The DFT code and BoltzTraP2 26.3.1", "known_error": "In our tests against HSE06 with spin–orbit coupling, r²SCAN's mean masses were 8% off for the electrons of 12 semiconductors and 13% off for the holes of nine, which were mostly too light."}, "notes": ["A carrier's mass is the harmonic mean over directions.", "The distance to the next band is the least at one k-point, among the states within 0.1 eV of the edge.", "Spin–orbit coupling on its heavy atoms can change the masses markedly.", "Coordinates of k are in the reciprocal axes of the conventional cell.", "The remaining notes are on the crystal's structure and ground state.", "The gap in r²SCAN+rVV10 is typically 20 to 30% too narrow, by our tests.", "With spin–orbit coupling a gap in r²SCAN+rVV10 is usually too narrow, so it needn't be nearer the real one than the gap without."], "caution": "Some of these results are doubtful; see the notes after them.", "values": {"electron_mass_mₑ": 0.48, "electron_masses_by_direction_mₑ": {"at 18° from [101]": 0.46, "along b": 0.48, "at 23° from [10−1]": 0.52}, "electron_density_of_states_mass_mₑ": 1.2, "effective_density_of_conduction_states_at_300_K_per_cm3": 3.3e+19, "conduction_bottom_at": "zone-boundary point k = (0.5, 0.5, 0)", "distance_to_the_next_conduction_band_eV": 0.33, "hole_mass_mₑ": 0.99, "hole_masses_by_direction_mₑ": {"at 21° from [10−1]": 0.51, "along b": 1.9, "at 21° from [101]": 1.9}, "hole_density_of_states_mass_mₑ": 2.5, "effective_density_of_valence_states_at_300_K_per_cm3": 9.9e+19, "valence_top_at": "near k = (0.04, 0.09, 0.02)", "distance_to_the_next_valence_band_eV": 0.03}, "structure": {"cell": {"a": 20.124, "b": 4.707, "c": 9.2, "beta": 101.36}, "sites": [["Na", "2a", 0, 0, 0], ["Na", "4i", 0.3331, 0, 0.6661], ["La", "2c", 0, 0, 0.5], ["Ac", "4i", 0.3342, 0, 0.1686], ["Te", "4i", 0.1644, 0, 0.5776], ["Te", "4i", 0.1656, 0, 0.0861], ["Te", "4i", 0.4984, 0, 0.7428]], "relaxed_in": "r²SCAN+rVV10", "starting_structure": "a calculated one from the Alexandria database"}, "ground_state": {"method": "r²SCAN+rVV10", "program": "dft", "energy_above_hull_meV_per_atom": 2, "magnetic_order": "none"}, "notes_on_the_results": {"notes": ["HSE06 puts the valence top at Γ, so the holes' masses may differ from these."]}, "run_times": {"this_property": ["r²SCAN+rVV10 single point with band energies, 6 runs (12 atoms, 25 k-points): from 28 s (bands at 46 k-points) to 2.3 min (bands at 320 k-points) on 16 vCPUs (Intel Xeon), summing to 8.6 min.", "r²SCAN+rVV10 single point with band energies (12 atoms, 25 k-points, bands at 1 k-point): 46 s on 4 vCPUs (Intel Xeon).", "BoltzTraP2, band interpolation and Boltzmann transport (12 atoms, 7 bands, 806 irreducible k-points): 26 s on 4 vCPUs (Intel Xeon).", "Together these used 2.4 vCPU-hours."]}}